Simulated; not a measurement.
{"formula": "LaVO3", "space_group": "P2_1/c", "property": "band gap and magnetic moments under pressure", "method": {"name": "r²SCAN+U (U = 1 eV on V), from cells of slightly less and more volume with the shape and atoms relaxed, at 0 K", "program": "dft", "known_error": "In our tests of r²SCAN on nine mostly stiff crystals without moments, the gap's dE/d ln V was on average 1.0 eV from the measured one and its dE/dP 7 meV per GPa, though a soft crystal's error per GPa can be many times that, and those tests say nothing of a magnet's slopes."}, "notes": ["The remaining notes are on the crystal's structure and ground state.", "In our tests on oxides, the gap in r²SCAN with a U missed measured ones by 0.5 eV on average, and was about as often too wide as too narrow.", "r²SCAN+U can choose the wrong magnetic order, or give one to a crystal that really has none.", "With a U, an order of the d orbitals can distort a crystal far more than it really does."], "caution": "Some of these results are doubtful; see the notes after them.", "values": {"gap_slope_with_pressure_meV_per_GPa": null, "gap_slope_with_log_volume_eV": null, "least_direct_gap_slope_with_log_volume_eV": 0.97, "log_moment_slope_with_log_volume": 0.32, "hydrostatic_bulk_modulus_GPa": 176}, "structure": {"cell": {"a": 7.739, "b": 5.579, "c": 5.63, "beta": 90.21}, "sites": [["La", "4e", 0.2501, 0.0086, 0.4647], ["V", "2a", 0, 0, 0], ["V", "2b", 0.5, 0, 0], ["O", "4e", 0.0395, 0.2179, 0.7082], ["O", "4e", 0.25, 0.5729, 0.5134], ["O", "4e", 0.4599, 0.2096, 0.7196]], "relaxed_in": "r²SCAN+U (U = 1 eV on V)", "starting_structure": "a measured one from the Crystallography Open Database"}, "ground_state": {"method": "r²SCAN+U", "program": "dft", "energy_above_hull_meV_per_atom": 0, "band_gap_eV": 1.36, "magnetic_order": "antiferromagnetic"}, "notes_on_the_results": {"notes": ["With 2% less and more volume (steps of 0.02 in ln V), and the shape and atoms relaxed, in the same magnetic order, the pressure changes by +3.67 and −3.37 GPa, which is a bulk modulus of 176 GPa. Each 1% of volume changes a by 0.31%, b by 0.24% and c by 0.45%, and the angles too.", "The r²SCAN+U gap changes by −29 meV when squeezed and by +17 meV when stretched. Those make no single slope, as the bottom of the conduction bands moves to another k-point when squeezed. The squeezed side alone gives a dE/d ln V of 1.47 eV and the stretched side 0.86, and neither counts as a result.", "The least direct gap changes by −21 meV when squeezed and by +17 meV when stretched, so its dE/d ln V is 0.97 eV and its dE/dP is −5.5 meV per GPa.", "The integral of the spin density's size, which is 0.40 μB per atom, changes by −0.65% when squeezed and by +0.63% when stretched, so d ln m/d ln V is 0.32.", "A slope of under 1 eV in the volume is within the method's error, so even its sign is unsure.", "The remaining notes are on the crystal's structure and ground state.", "The crystal's structure is within 0.1 Å of space group Pnma.", "The crystal's relaxation began in space group Pnma with 20 atoms in the primitive cell, and didn't keep that symmetry.", "The lowest calculated mixture of competing phases rests on the fitted energy of V, with which that metal's compounds are usually off by 0.1 eV for each of its atoms, and seldom by over 0.3. Alloys and other metal-rich compounds of V are left out in r²SCAN+U, and one of them might lower the mixture."]}, "run_times": {"this_property": ["r²SCAN+U relaxation in a fixed cell, 7 runs (20 atoms, 150 k-points, spin-polarised): from 2.3 min (1 step) to 13 min (12 steps) on 16 vCPUs (Intel Xeon), summing to 60 min.", "r²SCAN+U single point with band energies, 3 runs (20 atoms, 150 k-points, spin-polarised): from 69 s (bands at 63 k-points) to 3.6 min (bands at 83 k-points) on 16 vCPUs (Intel Xeon), summing to 8.2 min.", "Together these used 18 vCPU-hours."]}}